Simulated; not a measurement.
{"formula": "BaDy2CuO5", "space_group": "Pnma", "property": "a calculation that gave no result", "of": "the electronic and static permittivities, Born charges and optical vibrations at Γ", "method": {"name": "the dielectric response, starting from the crystal as relaxed in PBE0", "program": "Our DFT code and perhaps", "in_general": "Perturbation theory gives the electronic permittivity and, except in most magnets, the Born charges. Where it can't take the ground state's functional, another stands in. Harmonic vibrations give the ions' part. Against measurements, r²SCAN's electronic permittivity was typically 5% off (HSE06's 2%), at worst 31% high or 66% low, and the top frequency 3%. Across 120 crystals, r²SCAN's static permittivity was typically 4% off below 20, and 21% above. Our DFT code gives the electrons' response and force constants. A repeat uses VASP. Our own scripts take slopes where runs give only forces or Berry phases, impose symmetry and sum rules, find the modes, and apply Gonze and Lee's formulas.", "caveats": ["Our PAW files hold the 4f electrons of Dy in the core, as those of a trivalent ion, so its 4f moments and levels are left out unless a method treats that shell by name."]}, "notes": ["Its times may leave out other runs that it had begun."], "structure": {"cell": {"a": 12.14, "b": 5.649, "c": 7.152}, "sites": [["Ba", "4c", 0.0953, 0.25, 0.0688], ["Dy", "4c", 0.2122, 0.25, 0.6146], ["Dy", "4c", 0.4262, 0.25, 0.896], ["Cu", "4c", 0.3398, 0.25, 0.2845], ["O", "4c", 0.4006, 0.25, 0.5809], ["O", "8d", 0.0683, 0.5072, 0.6631], ["O", "8d", 0.2279, 0.0047, 0.3547]], "relaxed_in": "PBE0", "starting_structure": "a measured one from the Crystallography Open Database"}, "notes_on_the_results": {"notes": ["It was stopped before it finished."]}, "run_times": {"this_calculation": ["Our DFT code, PBE0 single point (72 atoms, 6 k-points, spin-polarised): 3.5 h on 16 vCPUs (AMD EPYC).", "Our DFT code, PBE0 DFPT permittivity and Born charges with their ground state, unfinished (72 atoms, 6 k-points, spin-polarised): 10 h on 32 vCPUs (AMD EPYC).", "Together these used 375 vCPU-hours."]}}